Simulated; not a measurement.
{"formula": "Pd2Pt3Ga2", "space_group": "C2/m", "property": "orbital make-up of the electronic states", "method": {"name": "r²SCAN, with Löwdin's projections of the states", "program": "our DFT code", "known_error": "In our tests on 61 crystals, our DFT code and VASP agreed within 0.05 eV on a centre and 1 point on a share nine times in ten, but another choice of orbitals often changes a share by 10 to 60% of itself, and typically moves a centre by 0.1 eV, or by 0.3 for an early metal's d and 0.7 for a metal's p."}, "notes": ["Our DFT code projects the states on free atoms' orbitals, made orthogonal by Löwdin's method, and our own script averages over energy, so counts and shares are approximate.", "A shell's centre is the mean energy of the middle 80% of its filled states, over all its element's atoms, and its marks are the means around their 10% and 90% points. Its count includes its share of the bonds, so a formally empty shell has one too.", "Energies are from the Fermi level, and states are counted down to −12 eV, or −17 for Ga 4s and Ga 4p. A shell may have gaps between its marks, so its centre is a mean and needn't be a level. Weight in a distant band can pull a mark far out, and the centre too.", "Densities of states are of both spins, and are converged to about 5%, except beside narrow peaks and in dips. Those at the Fermi level are averaged over about 0.1 eV, so beside a steep edge they take in its tail.", "The rest of the states lies in shells that aren't named, such as most elements' outer s, or in no orbital, as between the atoms. Most metals' empty p shells aren't projected on, so their neighbours' counts and shares take in part of that weight.", "These states are calculated without spin–orbit coupling, which would split Pt 5d."], "values": {"filled_shells": {"Pd 4d": {"electrons_per_atom": 9.3, "centre_eV": -2.91, "lower_mark_eV": -5.1, "upper_mark_eV": -1.2}, "Pt 5d": {"electrons_per_atom": 9.0, "centre_eV": -3.23, "lower_mark_eV": -5.5, "upper_mark_eV": -0.9}, "Ga 4s": {"electrons_per_atom": 1.1, "centre_eV": -7.6, "lower_mark_eV": -9.5, "upper_mark_eV": -2.4}, "Ga 4p": {"electrons_per_atom": 2.1, "centre_eV": -4.38, "lower_mark_eV": -7.2, "upper_mark_eV": -1.1}}, "states_at_the_fermi_level_per_eV_per_atom": 0.45, "mean_states_per_eV_per_atom_in_ranges_from_the_fermi_level": {"−1.5 to 0 eV": 0.81, "−0.3 to 0 eV": 0.51, "0 to 0.3 eV": 0.42, "0 to 1.5 eV": 0.32}, "shares_at_the_fermi_level_percent": {"Pt 5d": 45, "Ga 4p": 20, "Pd 4d": 19, "Ga 4s": 4, "the rest": 11}, "states_at_the_fermi_level_per_eV_per_atom_of_its_element": {"Pd 4d": 0.31, "Pt 5d": 0.48, "Ga 4s": 0.06, "Ga 4p": 0.31}}, "structure": {"cell": {"a": 8.605, "b": 3.891, "c": 6.668, "beta": 107.46}, "sites": [["Pd", "4i", 0.3764, 0, 0.2253], ["Pt", "2a", 0, 0, 0], ["Pt", "4i", 0.1262, 0, 0.4305], ["Ga", "4i", 0.321, 0, 0.8042]], "relaxed_in": "r²SCAN", "starting_structure": "a calculated one from the Alexandria database"}, "ground_state": {"method": "r²SCAN", "program": "our DFT code", "energy_above_hull_meV_per_atom": 80, "magnetic_order": "none"}, "notes_on_the_results": {"notes": ["Within 1.5 eV of the Fermi level the density of states, per eV and atom and averaged over about 0.1 eV, is highest (1.51) at the lower end of that range. Within 1.5 eV of the Fermi level it is lowest (0.27) at +1.30 eV."]}, "run_times": {"this_property": ["Our DFT code, r²SCAN single point with density of states (7 atoms, 600 k-points, 3,971-point k-mesh for the density of states): 34 s on 16 vCPUs (AMD EPYC)."]}}